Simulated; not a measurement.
{"formula": "C6H8Cu2Mo3N6O10", "space_group": "P-1", "property": "band gap under pressure", "method": {"name": "r²SCAN+rVV10, from cells of slightly less and more volume with the shape and atoms relaxed, at 0 K", "program": "dft", "known_error": "In our tests of r²SCAN on nine mostly stiff crystals without moments, the gap's dE/d ln V was on average 1.0 eV from the measured one and its dE/dP 7 meV per GPa, though a soft crystal's error per GPa can be many times that."}, "notes": ["The remaining notes are on the crystal's structure and ground state.", "r²SCAN binds monovalent Cu in oxides too weakly against divalent Cu and the metal, by about 0.1 eV for each Cu atom in our test against measurement. So it makes Cu₂O unstable against CuO and Cu, though the real one is stable.", "r²SCAN+rVV10 puts Cu's and Ag's filled d levels too high, so such a compound's gap is typically 0.6 to 1.1 eV too narrow, and can close."], "structure": {"cell": {"a": 8.185, "b": 10.329, "c": 10.433, "alpha": 114.14, "beta": 103.36, "gamma": 91.77}, "sites": [["Cu", "2i", 0.087, 0.3855, 0.465], ["Cu", "2i", 0.3282, 0.6096, 0.0967], ["Mo", "2i", 0.0953, 0.9262, 0.5962], ["Mo", "2i", 0.1829, 0.9336, 0.2466], ["Mo", "2i", 0.4302, 0.1637, 0.5568], ["C", "2i", 0.1654, 0.2814, 0.182], ["C", "2i", 0.1886, 0.5087, 0.2802], ["C", "2i", 0.2181, 0.4804, 0.7794], ["C", "2i", 0.3116, 0.2531, 0.9876], ["C", "2i", 0.3414, 0.6144, 0.7106], ["C", "2i", 0.4802, 0.21, 0.043], ["O", "2i", 0.0272, 0.9971, 0.7792], ["O", "2i", 0.0378, 0.8986, 0.4012], ["O", "2i", 0.1052, 0.7481, 0.5711], ["O", "2i", 0.1471, 0.7491, 0.1463], ["O", "2i", 0.21, 0.1497, 0.4567], ["O", "2i", 0.2764, 0.9952, 0.1475], ["O", "2i", 0.3002, 0.0111, 0.6579], ["O", "2i", 0.3818, 0.9478, 0.396], ["O", "2i", 0.4643, 0.747, 0.5126], ["O", "2i", 0.4643, 0.2825, 0.7404], ["N", "2i", 0.1345, 0.3908, 0.2936], ["N", "2i", 0.228, 0.4975, 0.6598], ["N", "2i", 0.2372, 0.3313, 0.1059], ["N", "2i", 0.2519, 0.477, 0.1671], ["N", "2i", 0.3176, 0.5808, 0.9012], ["N", "2i", 0.3952, 0.6663, 0.8553], ["H", "2i", 0.1406, 0.1691, 0.1558], ["H", "2i", 0.1377, 0.3938, 0.7765], ["H", "2i", 0.1832, 0.6171, 0.3542], ["H", "2i", 0.2237, 0.1569, 0.9104], ["H", "2i", 0.3283, 0.3214, 0.9338], ["H", "2i", 0.3824, 0.6635, 0.6473], ["H", "2i", 0.4642, 0.1446, 0.1003], ["H", "2i", 0.4697, 0.8512, 0.0491]], "relaxed_in": "r²SCAN+rVV10", "starting_structure": "a measured one from the Crystallography Open Database"}, "values": {"gap_slope_with_pressure_meV_per_GPa": null, "gap_slope_with_log_volume_eV": null, "least_direct_gap_slope_with_log_volume_eV": null, "hydrostatic_bulk_modulus_GPa": null}, "ground_state": {"method": "r²SCAN+rVV10", "program": "dft", "energy_above_hull_meV_per_atom": 174, "band_gap_eV": 1.59, "magnetic_order": "none"}, "notes_on_the_results": {"notes": ["Under pressure the structure rearranges, with atoms moving by up to 0.12 Å, so the numbers that follow may be far off, and don't count as results. With 2% less and more volume (steps of 0.02 in ln V), and the shape and atoms relaxed, the pressure changes by +0.55 and −0.49 GPa, which is a bulk modulus of 26.2 GPa. Each 1% of volume changes a by 0.29%, b by 0.45% and c by 0.36%, and the angles too. The r²SCAN+rVV10 gap changes by −42 meV when squeezed and by +27 meV when stretched. Those make no single slope, as the top of the valence bands moves to another k-point when squeezed. The squeezed side alone gives a dE/d ln V of 2.10 eV and the stretched side 1.36, and neither counts as a result. The least direct gap changes by −31 meV when squeezed and by +28 meV when stretched, so its dE/d ln V is 1.47 eV and its dE/dP is −56.0 meV per GPa."]}, "run_times": {"this_property": ["r²SCAN+rVV10 relaxation in a fixed cell, 11 runs (70 atoms, 60 k-points): from 84 s (4 steps) to 8.6 min (10 steps) on 16 vCPUs (Intel Xeon), summing to 41 min.", "r²SCAN+rVV10 single point with band energies, 3 runs (70 atoms): from 57 s (18 k-points, bands at 66 k-points) to 89 s (12 k-points, bands at 65 k-points) on 16 vCPUs (Intel Xeon), summing to 3.9 min.", "Together these used 12 vCPU-hours."]}}